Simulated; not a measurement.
{"formula": "Ti2Ta4Ga3C3", "space_group": "C2/c", "property": "Bader charges", "method": {"name": "r²SCAN, with Bader's analysis of the density", "program": "our DFT code", "known_error": "In our tests on over 100 crystals, our DFT code's and VASP's mean charges of an element differed by 0.01 e in the median, and by about 0.3 e at most, in perchlorates, where our DFT code's match a calculation with all the electrons."}, "notes": ["A Bader charge is not an oxidation state: in a salt it's usually smaller, and in an alloy it also counts how the atoms share the space.", "Our own script averages the atoms' charges, and gives any maximum of the density on a bond between two like atoms of a non-metal or metalloid to those atoms.", "Electrons between the atoms, as in an electride, count as an atom's unless the density has a maximum there.", "The values leave out spin–orbit coupling."], "structure": {"cell": {"a": 9.26, "b": 5.347, "c": 13.849, "beta": 102.87}, "sites": [["Ti", "8f", 0.0528, 0.0823, 0.911], ["Ta", "8f", 0.1132, 0.4145, 0.09], ["Ta", "8f", 0.2212, 0.4177, 0.4099], ["Ga", "4e", 0, 0.5909, 0.25], ["Ga", "8f", 0.1629, 0.0793, 0.2504], ["C", "4c", 0.25, 0.25, 0], ["C", "8f", 0.0828, 0.2481, 0.5]], "relaxed_in": "r²SCAN", "starting_structure": "a calculated one from the Open Quantum Materials Database"}, "values": {"mean_charges_e": {"Ti": 1.48, "Ta": 1.36, "Ga": -0.78, "C": -2.02}, "mean_basin_volumes_Å3": {"Ti": 9.4, "Ta": 13.9, "Ga": 19.4, "C": 11.5}}, "ground_state": {"method": "r²SCAN", "program": "our DFT code", "energy_above_hull_meV_per_atom": 0, "magnetic_order": "none"}, "run_times": {"this_property": ["Our DFT code, r²SCAN single point with Bader charges (24 atoms, 300 k-points): 39 s on 16 vCPUs (AMD EPYC)."]}}